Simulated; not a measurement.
{"formula": "K2Zr(BO3)2", "space_group": "R-3m", "property": "point defect", "of": {"defect": "K on Zr's site"}, "method": {"name": "r²SCAN supercell at one k-point, searched from several starting structures in PBEsol, relaxed in VASP, given its energies by single points in our DFT code, corrected for its size, and set against HSE06's band edges", "program": "VASP 6.6.1 for the supercells' structures, with our DFT code for their energies, our DFT code for the band edges and the permittivity, and pydefect 0.10.1 for the correction", "known_error": "This sort of defect wasn't checked systematically, but donors' levels deeper than 0.1 eV were 0.4 eV from measured ones on average, and anion vacancies' 0.6 eV, and localised holes were up to 0.8 eV too deep; formation energies were 0.5 eV off for Schottky and Frenkel pairs, nearly all in halides, and a like calculation of neutral oxygen vacancies was 0.8 eV off. All those tests but the oxygen vacancies' had VASP's energies for the supercells, and not our DFT code's. The cells weren't relaxed again in our DFT code, which would usually change the energies only slightly. A capture's relaxation and emission peak are more sensitive to that."}, "notes": ["Charges from +1 to −3 were calculated, in a supercell of 66 atoms whose images lie 10.0 Å apart. There, at one mean-value k-point, away from Γ, VASP relaxed 17 defect structures with PBEsol, and then, with r²SCAN, the best at each charge that the defect held. A relaxation stops, often at its first step in the second functional, once it is predicted to gain under 4 meV more in the first or 8 meV in the second, and that gain is counted. One that runs out of steps may have up to 50 meV left. The size correction (after Kumagai and Oba) uses a static permittivity of 7.7 to 9.7 by axis.", "The remaining notes are on the crystal's structure and ground state.", "The gap in r²SCAN is typically 20 to 30% too narrow, by our tests."], "caution": "Some of these results are doubtful; see the notes after them.", "values": {"host_band_gap_eV": 5.3, "stable_charges": [-1, -2, -3], "further_charges_may_be_stable": true, "transition_levels": [{"charges": "-1/-2", "above_valence_band_eV": null, "below_conduction_band_eV": null}, {"charges": "-2/-3", "above_valence_band_eV": 2.33, "below_conduction_band_eV": 2.97, "kind": "hole localised at the defect"}], "formation_energy_with_fermi_level_at_valence_band_top_eV": {"-1": null, "-2": 6.92, "-3": 9.25}, "formation_energy_with_fermi_level_in_mid_gap_eV": 1.3, "growth_for_these_energies": {"favours_the_defect": "most", "chemical_potentials_from_elements_at_0_K_eV": {"K": -1.9, "Zr": -9.38}, "in_equilibrium_with": ["O₂ gas at 1000 K and 1 bar", "solid KBO₂ from the Materials Project", "solid K₄B₂O₅ (structure by analogy)"]}, "opposite_growth": {"chemical_potentials_from_elements_at_0_K_eV": {"K": -1.26, "Zr": -2.69}, "in_equilibrium_with": ["solid ZrO₂ from the Materials Project", "solid ZrB₂ from the Materials Project", "solid K₂B₄O₇ from the Materials Project"], "adds_to_formation_energy_eV": 6.06}, "unpaired_electrons": {"-2": 1, "-3": 0}, "capture_of_a_carrier": {"charge_before": -2, "captures": "electron", "zero_phonon_line_eV": 2.97, "relaxation_energy_eV": 1.11, "mean_phonon_energy_meV": 101, "huang_rhys_factor": 11.1, "classical_barrier_to_nonradiative_capture_eV": 0.78, "emission_peak_if_radiative_eV": 1.86, "emission_width_at_300_K_eV": 0.8}}, "structure": {"cell": {"a": 5.297, "c": 17.456}, "sites": [["K", "6c", 0, 0, 0.21], ["Zr", "3a", 0, 0, 0], ["B", "6c", 0, 0, 0.404], ["O", "18h", 0.15, 0.85, 0.5955]], "relaxed_in": "r²SCAN", "starting_structure": "a measured one from the Crystallography Open Database"}, "ground_state": {"method": "r²SCAN", "program": "our DFT code", "energy_above_hull_meV_per_atom": 0, "magnetic_order": "none"}, "notes_on_the_results": {"notes": ["Aligned by the mean electrostatic potential, HSE06's valence-band top lies 0.81 eV below r²SCAN's, and its conduction-band bottom 0.35 eV above r²SCAN's, whose gap is 4.13 eV with the supercell's settings. Unless it is said below, a deep level stays put while those edges move, so its depth changes by that edge's shift.", "The formation energies and levels are from single points in our DFT code with r²SCAN, at the same k-point, on the structures that VASP relaxed: the perfect cell's and the defect's at charges of +1, 0, −1, −2 and −3, and also as the trapped hole distorts it. The elements' energies are our DFT code's too, as the chemical potentials are. The structures, the spins, the orbitals that decide which states count, the band masses and the relaxation that follows a capture are VASP's. So are r²SCAN's own gap and band edges above, and the energy by which the perfect crystal traps a carrier, which therefore compares only roughly with the energies here.", "The level (−1/−2) isn't given: a further hole may well be held like the one before it, but this method can't show how deeply. At the level (−2/−3) the hole is localised on a single O (one with 1 B and 4 K neighbours). Its energy is taken from the orbital that it empties, in the distorted cell with that orbital filled, since r²SCAN would spread it out, and moves with the valence-band top from r²SCAN to HSE06. It isn't known whether the defect can turn positive.", "At a charge of −3, it has 6 O at 2.58 to 2.60 Å, where Zr had 6 O at 2.09 Å. At a charge of −2 the defect has the localised hole. 71% of its orbital is on one O, with 19% in all on two more O nearby. The first O's bond to B, of 1.32 Å, lengthens by 0.05 Å, and its 4 bonds to K, of 2.60 to 2.67 Å, lengthen by between 0.06 and 0.14 Å.", "At a charge of −2 the defect can capture an electron from the conduction-band bottom, which frees 2.97 eV. The atoms then move, by 2.0 amu^½ Å in mass-weighted distance, and give 1.11 eV to phonons, so the emission peaks at 1.86 eV. Of that relaxation, 0.41 eV is the correction for the cell's size, mostly for the ions' polarisation beyond it. The motion and its forces are only those within the cell. By the forces that set off that motion, the phonons' mean energy is 101 meV, and so the Huang–Rhys factor is 11. That makes the band 0.79 eV wide at half its height in the cold, and 0.80 eV at 300 K. The two states' parabolas cross 0.78 eV up, which is the classical barrier to capture without light. Any error in HSE06's gap passes into these energies. Stiff modes rule the phonons' mean energy, so the Huang–Rhys factor is a lower bound. The electron is taken from its band's edge, though by this method it first traps itself in this crystal, by 0.34 eV, which would lower the zero-phonon line by as much. In our tests in GaN, this method's emission peaks were 0.15 to 0.9 eV too low.", "These further numbers aren't settled. States at a charge of +1, 0 and −1 aren't counted, since this method can't put a further, loosely held hole on the same footing as the trapped first one. If they are counted, then by r²SCAN's own states, at +1, 0, −1, −2 and −3, without the trapped one, the metastable (−1/−2) lies 0.55 eV above the valence-band top, (+1/−2) lies 0.96 eV above the valence-band top and the metastable (0/−1) lies 0.97 eV above the valence-band top. A carrier in a wide orbital is counted from its band edge there, and moves with it from r²SCAN to HSE06. The energy of so spread a hole depends on the cell. At its one k-point, the perfect crystal's highest filled level lies 0.19 eV below the valence-band top.", "By this method a hole also traps itself in the perfect crystal, by 0.45 eV, so no more than the rest of its depth binds it to the defect. Whether a charge more positive than −1 is stable isn't known, since that turns on an energy that this method can't give.", "These numbers aren't settled, and are only for information. With the Fermi level at the valence-band top, the formation energy came out at 6.42 eV or less at a charge of 0 and 6.67 eV or less at −1. A bound isn't a run's energy, but that of the next charge with a weakly bound carrier added.", "O₂ is taken as no richer than at 1000 K and 1 bar, and all else is at 0 K. With the Fermi level less than 2.21 eV below the conduction-band bottom its energy is below zero, so it would form until it had pushed the Fermi level back. The supercell's shape and volume were held, and the strain around this K reaches its images, so the formation energies may be too high or too low.", "The size correction reaches 2.8 eV, so the energy at a charge of −3 is less sure. Only the nearest neighbours are listed, so longer bonds may be left out. HSE06 often makes so wide a gap too narrow, by a few tenths of an eV or, in the widest, by over 2 eV, so levels may lie further from one edge or both than is given, and one just inside the true gap may be missed. The edges' error also passes into the formation energies of charged states, and of those with a shallow or localised carrier."]}, "run_times": {"this_property": ["Our DFT code, r²SCAN single point (11 atoms, 108 k-points): 6 s on 4 vCPUs (Intel Xeon).", "Our DFT code, HSE06 single point with band energies (11 atoms, 50 k-points, bands at 1 k-point): 9 s on 16 vCPUs (AMD EPYC).", "Our DFT code, r²SCAN single point with band energies (11 atoms, 196 k-points, bands at 4 k-points): 6 s on 4 vCPUs (Intel Xeon).", "Our DFT code, r²SCAN DFPT Γ-point phonons, permittivity and Born charges with their ground state (11 atoms, 108 k-points, further k-points of its own for the field's response): 14 s on 16 vCPUs (Intel Xeon).", "pydefect, finite-size charge corrections, 26 runs: 2 to 5 s each on 4 vCPUs (AMD EPYC), summing to 72 s.", "Our DFT code, r²SCAN single point, 7 runs (66 atoms, 1 k-point): from 14 s to 84 s (spin-polarised, charged cell) on 4 vCPUs (Intel Xeon), summing to 6.5 min.", "Our DFT code, r²SCAN single point with band energies (11 atoms, 196 k-points, bands at 16 k-points): 15 s on 4 vCPUs (Intel Xeon).", "Its runs, timed or not, include those on the perfect crystal, and any on an element, but not those behind its hull of competing phases."]}}